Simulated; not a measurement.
{"title": "Diffusion of Ta through Ru₂Al₃, by Al vacancies", "series": ["Guests in Ru₂Al₃, on the Al site", "Ta in intermetallic compounds, on a host atom's site"], "method": "Plane-wave PAW DFT in our DFT code, in a neutral periodic cell of the ideal crystal, of fixed size, at 0 K, with no zero-point energy or spin–orbit coupling. The learned potential PET-MAD-S 1.6 proposed starting structures, and gives none of the values. r²SCAN relaxed them with quicker settings: a 2×2×2 k-mesh, a smearing of 0.2 eV, coarser grids, larger cores for a host's late metals, and plane waves that fade out around 390 eV. r²SCAN's energies are single points at those structures, on a 5×5×5 mesh (interpolated from a coarser one) with that cutoff at 450 eV and a search for lower electronic and magnetic states, and are extrapolated from a smearing of 0.1 eV to none. PBEsol, RPBE and optB86b-vdW gave single points on the coarse mesh, with spin only where r²SCAN has moments and with those structures stretched to each one's own lattice, and take r²SCAN's correction for the mesh. Tantalum has 13 valence electrons.", "search": "The potential found 21 forms and tried 87 paths between them. r²SCAN then made 24 relaxations, screened the saddles that could matter by single points, and made 3 climbing-image elastic bands, from bent starts. No saddle's vibrations were calculated. The search allows one vacancy, within 5.0 Å of the guest, and at most one host atom on a wrong site, so it leaves out clusters of vacancies. This is diffusion through the perfect lattice, while in a real film grain boundaries are often much faster.", "definitions": "The migration barrier is the highest saddle of the lowest path found on which the guest can travel without end, over the defect's lowest form. The pair has to travel as a whole, so the vacancy must also get round the guest, or leave it and come back. A binding energy is positive where the two attract. The activation energies are the highest saddle over the lone guest on its site, with and without the cost of making the vacancy, and hold at low temperature while few guests are paired. But where a vacancy costs less than the binding energy, most guests on these sites are paired in equilibrium, so the one with equilibrium vacancies counts from the pair, and equals the migration barrier. Clusters aren't allowed for. A guest that prefers another sort of site has to pay that difference too. A removed host atom goes to a reservoir at either of two limits. Each is where the host meets that pure element (hexagonal close-packed Ru; face-centred cubic Al) or, if that comes first, where the other element's vacancies cost nothing. Each method has its own limits, which are named as in r²SCAN. These are outer bounds, which ignore antisites, the host's other compounds and any that the guest would form. A relaxation volume is by how much the defect would swell the crystal at a fixed shape (which the bulk modulus also assumes), and directions are on the conventional cell's three axes.", "known_errors": "Against measurements, the main method's activation energies with equilibrium vacancies, taken at a pure element's chemical potential or midway between the two and not at these records' narrower limits, were 51% off on average (2.25 eV, and at worst 101% too high, for Mo in MoSi₂) for 10 cases in TiC, ZrC, NbC, NiAl, MoSi₂, TiSi₂, CoSi₂ and TiN, and 9 were too high. That misses our mark for the values. The other functionals erred alike. The cell's size and the search's limits explain a part. The rest, which wasn't tested, is probably that real samples are off stoichiometry, and diffuse by clusters of defects or along boundaries. So diffusion in a real film may be many decades faster. The barrier wasn't checked apart from the other terms. In tests, a final mesh 1.6 times as dense moved 9 barriers by 0.01 eV on average (0.4% of their size, and 0.03 eV at most), and 21 vacancies' formation energies by 0.03 eV on average (1.4% of their size, and 0.13 eV at most). Cells of twice the size moved 14 barriers by 0.09 eV on average (3.0% of their size, and 0.39 eV at most), and 12 vacancies' formation energies by 0.07 eV on average (2.3% of their size, and 0.29 eV at most). VASP in our DFT code's place moved 7 barriers by 0.01 eV on average (0.3% of their size, and 0.02 eV at most), and 4 vacancies' formation energies by 0.01 eV on average (0.3% of their size, and 0.02 eV at most). The search can miss a lower path or form. Of 53 routes that a test searched again, twice as hard and with other potentials, 4 ended with a saddle or a resting form over 0.1 eV lower, and 2 with one that much higher, by up to 23% of the barrier. Binding energies are less sure in proportion. The denser mesh moved 7 of them by 0.03 eV on average (9% of their size, and 0.06 eV at most), and the larger cells moved 10 by 0.04 eV (10%, and 0.14 eV at most).", "doubts": ["Some of these results are doubtful; see the notes after them."], "host": {"name": "Ru₂Al₃", "structure": "Os₂Al₃ type", "space_group": "I4/mmm (139)", "r²SCAN lattice constants, Å": [3.077, 3.077, 14.287], "r²SCAN bulk modulus, GPa": 194, "supercell": "125 sites, at least 13.01 Å from their images", "formation energy, eV per atom": {"r²SCAN": -0.77, "PBEsol": -0.67, "RPBE": -0.67, "optB86b-vdW": -0.67}, "r²SCAN mean Bader charges, e": {"Ru": -2.96, "Al": 1.98}, "r²SCAN chemical potentials, in eV from the pure elements'": {"Ru-rich": {"Ru": 0.0, "Al": -1.28}, "Al-rich": {"Ru": -1.91, "Al": 0.0}}}, "values": {"migration barrier, eV": {"r²SCAN": 1.53, "PBEsol": 1.42, "RPBE": 1.34, "optB86b-vdW": 1.4}, "vacancy's formation energy, eV": {"against pure Al": {"r²SCAN": 3.28, "PBEsol": 3.15, "RPBE": 2.89, "optB86b-vdW": 2.98}, "Ru-rich": {"r²SCAN": 2.0, "PBEsol": 2.03, "RPBE": 1.77, "optB86b-vdW": 1.87}, "Al-rich": {"r²SCAN": 3.28, "PBEsol": 3.15, "RPBE": 2.89, "optB86b-vdW": 2.98}}, "activation energy with equilibrium vacancies, eV": {"Ru-rich": {"r²SCAN": 3.47, "PBEsol": 3.37, "RPBE": 3.05, "optB86b-vdW": 3.19}, "Al-rich": {"r²SCAN": 4.74, "PBEsol": 4.49, "RPBE": 4.18, "optB86b-vdW": 4.3}}, "binding energy of the lowest pair, eV": {"r²SCAN": 0.07, "PBEsol": 0.08, "RPBE": 0.06, "optB86b-vdW": 0.08}, "activation energy at a fixed concentration of vacancies, eV": {"r²SCAN": 1.46, "PBEsol": 1.34, "RPBE": 1.28, "optB86b-vdW": 1.32}, "the path's highest hop that moves the guest": {"in which": "the guest moves 2.34 Å", "its top over the lowest pair, eV": {"r²SCAN": 1.53, "PBEsol": 1.42, "RPBE": 1.34, "optB86b-vdW": 1.4}}, "directions": "That barrier is for travel within the (0 0 1) plane or any equivalent. A vacancy that goes further than 5.0 Å from the guest wasn't tried, and might open more directions at that barrier.", "migration barrier in all three dimensions (an upper bound), eV": {"r²SCAN": 4.11, "PBEsol": 4.0, "RPBE": 3.62, "optB86b-vdW": 3.81}, "agreement": "r²SCAN, PBEsol, RPBE and optB86b-vdW put the migration barrier from 1.34 to 1.53 eV, a spread of 12% of r²SCAN's value."}, "rates": {"about": "Each is log₁₀ of a rate in s⁻¹, as ν exp(−E/kT) with that functional's energy. ν is 2.4 THz, the frequency in a sine-shaped well of the limiting hop's r²SCAN height, length and mass. That leaves out the entropy and the number of equivalent hops, which can add two or more decades, and an error of 0.1 eV is 0.75 decades at 400 °C.", "one pair's passages over the highest saddle": {"100 °C": {"r²SCAN": -8.3, "PBEsol": -6.8, "RPBE": -5.7, "optB86b-vdW": -6.6}, "400 °C": {"r²SCAN": 0.9, "PBEsol": 1.8, "RPBE": 2.3, "optB86b-vdW": 1.9}, "800 °C": {"r²SCAN": 5.2, "PBEsol": 5.7, "RPBE": 6.1, "optB86b-vdW": 5.8}}}, "the lowest form, in r²SCAN": {"form": "The guest is on a site of Al, 0.1 Å from its centre. Empty site: Al (2.7 Å from the guest).", "guest's nearest atoms' distances, Å": {"Ru": [2.61, 2.61, 2.61, 2.61, 2.73, 2.73, 2.73, 2.73], "Al": [2.91, 3.08, 3.08, 3.08, 3.08]}, "guest's Bader charge, e": 1.35, "guest's Bader volume, Å³": 13.0, "guest's moment, μB": 0.0, "relaxation volume, Å³": -1.5, "atoms around the guest (x y z from it, Å)": "Ru 1.55 -1.55 1.42; Ru 1.55 1.55 1.42; Ru -1.55 1.55 1.42; Ru -1.55 -1.55 1.42; Ru 1.55 1.55 -1.63; Ru 1.55 -1.55 -1.63; Ru -1.55 1.55 -1.63; Ru -1.55 -1.55 -1.63; Al 0.00 0.00 -2.91; Al 3.07 0.00 -0.10; Al 0.00 -3.08 -0.10; Al 0.00 3.08 -0.10; Al -3.08 0.00 -0.10"}, "the highest saddle, in r²SCAN": {"on a hop in which": "the guest moves 2.34 Å", "guest's nearest atoms' distances, Å": {"Ru": [2.46, 2.46, 3.05, 3.05, 3.05, 3.05], "Al": [2.67, 2.67, 2.67, 2.67]}, "guest's Bader charge, e": 0.76, "guest's Bader volume, Å³": 16.6, "guest's moment, μB": 0.0, "relaxation volume, Å³": -3.2, "atoms around the guest (x y z from it, Å)": "Ru 0.80 -0.81 -2.18; Ru -0.81 0.80 2.18; Al 2.43 0.78 -0.79; Al 0.78 2.43 0.79; Al -0.78 -2.43 -0.79; Al -2.43 -0.78 0.79; Ru 0.75 2.22 -1.95; Ru 2.22 0.75 1.95; Ru -2.22 -0.75 -1.95; Ru -0.75 -2.22 1.95; Al -2.24 2.24 0.74; Al 2.24 -2.25 -0.74"}, "path": {"about": "Energies here are r²SCAN's with the quicker settings, over form A, which is the lowest with the final ones. These hops can be repeated without end, and each round advances the guest by 1.54 Å along [1 0 0] on average.", "forms": {"A": {"energy, eV": 0.0, "form": "The guest is on a site of Al, 0.1 Å from its centre. Empty site: Al (2.7 Å from the guest)."}, "B": {"energy, eV": 0.42, "form": "The guest is on a site of Al, 0.18 Å from its centre. Empty site: Al (2.5 Å from the guest)."}, "C": {"energy, eV": 0.63, "form": "The guest is on a site of Al, 0.02 Å from its centre. Empty site: Al (3.1 Å from the guest)."}}, "hops": [{"from": "B", "to": "C", "in which": "an atom of Al moves 2.47 Å", "top, eV": 1.54}, {"from": "C", "to": "B", "in which": "an atom of Al moves 2.47 Å", "top, eV": 1.54}, {"from": "B", "to": "B", "in which": "the guest moves 2.34 Å", "top, eV": 1.63}]}, "notes_on_the_results": {"doubts": ["With the quicker settings r²SCAN also found a structure 0.13 eV under the lowest pair, in which the defect has come apart or disordered the host. It isn't counted."]}, "run_times": ["r²SCAN relaxation of the perfect supercell, in our DFT code (125 atoms): 48 s on 16 vCPUs (AMD EPYC).", "r²SCAN single points at the full cutoff, on the fine mesh with a search for lower electronic states, and on the coarse mesh, in our DFT code, 8 runs (124 to 125 atoms): 29 to 40 s each on one H100.", "single points in PBEsol, RPBE, optB86b-vdW, in our DFT code, 4 runs (124 to 125 atoms): 11 to 25 s each on one H100.", "relaxations of a reference crystal or molecule in each functional, in our DFT code, 8 runs (1 to 5 atoms): 5 to 53 s each on 8 vCPUs (AMD EPYC).", "a search for forms and paths with the learned potential PET-MAD-S 1.6, which only proposes structures (124 atoms): 1,243 s on 8 vCPUs (AMD EPYC).", "a stretch of the search for the lowest path, which is many r²SCAN relaxations and elastic bands, in our DFT code (124 atoms): 119 s on one H100.", "a search for single sites' forms with the learned potential PET-MAD-S 1.6, which only proposes structures, 2 runs (124 to 125 atoms): 99 to 643 s each on 4 vCPUs (AMD EPYC).", "r²SCAN relaxations of one site, in our DFT code, 2 runs (124 to 125 atoms): 244 to 258 s each on 8 vCPUs (AMD EPYC)."]}